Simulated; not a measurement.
{"material": "ZnO with Li on 8.33% of the cation sites and Sc on 8.33% of the cation sites, stress-free", "wanted": "its permittivity, stiffness and piezoelectric constants", "series": ["ZnO with 4 Li on cation sites and 4 X on cation sites, in a cell of 48 formula units, stress-free: the element X changes", "ZnO with n Li on cation sites and n Sc on cation sites, in a cell of 48 formula units, stress-free: the number n changes"], "method": "Plane-wave PAW DFT in our DFT code, at 0 K, in a neutral periodic cell of 48 formula units, Zn40Li4Sc4O48, with a smooth cutoff centred at 570 eV (510 in HSE06). Structures were searched with the learned potential PET-MAD, and relaxed on the forces of r²SCAN+rVV10. The cations are in one fixed quasi-random arrangement. The cell's a and c are relaxed, and it keeps its hexagonal shape. Values in r²SCAN, PBEsol, LDA and HSE06 are each relaxed again in that functional, on its own lattice. Gaps are between the last filled and the first empty level on four k-points that include Γ, after a search for lower electronic states. Optical permittivities and Born charges are by perturbation theory, on k-points that our DFT code refines. The ions' harmonic response, the stiffness and the Berry phases are by finite differences on a shifted 2×2×2 k-mesh, and in HSE06 on those four points.", "definitions": "Permittivities are relative and at fixed strain, stiffnesses are at fixed field, and piezoelectric constants are the proper ones. All are those of one domain, with no part from moving walls, hopping defects or a change of phase. Axis 3 is c, from a cation to the anion that it bonds along c, and the tensors are averaged about it. d33f = e33/C33 and e31f = e31 − e33·C13/C33 are a clamped film's, kt² = e33²/(e33² + ε₀·ε33·C33), and the sound speed is the longitudinal one at open circuit. The effective polar frequency is that at which one vibration with all the Born charges' strength would give the ions' part of the permittivity. The shifts are means along axis 3, for a field or a strain along it, and linearity is tested only there. Coordinations are Hoppe's effective ones.", "known_errors": ["Mean errors of r²SCAN+rVV10 against measurements at room temperature, with marks that were set beforehand: undoped wurtzites' stiffness, 5% on 15 values (mark 10%); undoped wurtzites' piezoelectric constants, 17% on 6 values (mark 20%); undoped wurtzites' static permittivity, 8% on 5 values (mark 15%); d33 in wurtzite alloys other than AlScN, 57% on 4 values (mark 30%), which misses; their gain in d33, 37% on 6 changes with doping (mark 50%); wurtzites' optical permittivity, 12% on 11 values (mark 10%) and 37% on 5 changes with doping (mark 50%), which misses.", "For ZnO and its alloys alone, the sizes were off by these amounts: static permittivity +12 to +18% (2 values); constants e +9 to +43% (3 values); constants d +71 to +122% (2 values); stiffness −19 to +14% (5 values); optical permittivity +13 to +20% (7 values).", "Most alloys' measured values are films' or resonators', and laboratories differ by up to about half, so that error may not all be the method's. Strained films, GaN's piezoelectric constants and hosts other than AlN, GaN and ZnO weren't checked against measurements.", "Against denser k-meshes, in three alloys, the semilocal permittivities, stiffnesses and e33 moved by 0.2% at most, and the shears' e by under 2%.", "In 8 polar cells VASP, along our DFT code's patterns of shifts, differed on average by 12.6% in the ions' part of ε33, 1.2% in e33 and 0.3% in C33.", "In 12 nitride alloys, the standard deviation between two or three quasi-random arrangements was 0 to 8% in e33, 1 to 12% in d33f and 0 to 5% in ε33."], "phases": {"wurtzite": {"static_permittivity_33": {"r²SCAN+rVV10": 11.11, "r²SCAN": 11.13, "PBEsol": 11.94, "LDA": 11.31, "HSE06": 10.49}, "static_permittivity_11": {"r²SCAN+rVV10": 8.65, "r²SCAN": 8.75, "PBEsol": 9.55, "LDA": 9.04, "HSE06": 8.29}, "optical_permittivity_33": {"r²SCAN+rVV10": 4.15, "r²SCAN": 4.11, "PBEsol": 4.71, "LDA": 4.62, "HSE06": 3.66}, "optical_permittivity_11": {"r²SCAN+rVV10": 4.1, "r²SCAN": 4.05, "PBEsol": 4.65, "LDA": 4.55, "HSE06": 3.6}, "e33_C_per_m2": {"r²SCAN+rVV10": 1.4, "r²SCAN": 1.28, "PBEsol": 1.2, "LDA": 1.3, "HSE06": 1.17}, "e31_C_per_m2": {"r²SCAN+rVV10": -0.71, "r²SCAN": -0.66, "PBEsol": -0.67, "LDA": -0.73, "HSE06": -0.58}, "e15_C_per_m2": {"r²SCAN+rVV10": -0.46, "r²SCAN": -0.43, "PBEsol": -0.43, "LDA": -0.47, "HSE06": -0.38}, "d33_pm_per_V": {"r²SCAN+rVV10": 20.8, "r²SCAN": 17.8, "PBEsol": 16.8, "LDA": 17.8, "HSE06": 14.4}, "d31_pm_per_V": {"r²SCAN+rVV10": -9.0, "r²SCAN": -7.8, "PBEsol": -7.6, "LDA": -8.0, "HSE06": -6.2}, "d15_pm_per_V": {"r²SCAN+rVV10": -12.6, "r²SCAN": -11.4, "PBEsol": -12.3, "LDA": -12.9, "HSE06": -9.0}, "d33f_pm_per_V": {"r²SCAN+rVV10": 9.07, "r²SCAN": 8.19, "PBEsol": 7.74, "LDA": 7.77, "HSE06": 7.33}, "e31f_C_per_m2": {"r²SCAN+rVV10": -1.62, "r²SCAN": -1.45, "PBEsol": -1.39, "LDA": -1.54, "HSE06": -1.24}, "thickness_coupling_kt2_percent": {"r²SCAN+rVV10": 11.4, "r²SCAN": 9.6, "PBEsol": 8.1, "LDA": 9.2, "HSE06": 8.4}, "C33_GPa": {"r²SCAN+rVV10": 154, "r²SCAN": 156, "PBEsol": 155, "LDA": 167, "HSE06": 159}, "C11_GPa": {"r²SCAN+rVV10": 191, "r²SCAN": 189, "PBEsol": 183, "LDA": 198, "HSE06": 192}, "C12_GPa": {"r²SCAN+rVV10": 121, "r²SCAN": 116, "PBEsol": 111, "LDA": 124, "HSE06": 109}, "C13_GPa": {"r²SCAN+rVV10": 101, "r²SCAN": 96, "PBEsol": 93, "LDA": 104, "HSE06": 90}, "C44_GPa": {"r²SCAN+rVV10": 37, "r²SCAN": 38, "PBEsol": 35, "LDA": 37, "HSE06": 42}, "sound_speed_along_c_km_per_s": {"r²SCAN+rVV10": 5.74, "r²SCAN": 5.75, "PBEsol": 5.67, "LDA": 5.81, "HSE06": 5.8}, "gap_eV": {"r²SCAN+rVV10": 1.48, "r²SCAN": 1.52, "PBEsol": 1.02, "LDA": 1.09, "HSE06": 2.74}, "lattice_constants_A": {"r²SCAN+rVV10": [3.254, 5.13], "r²SCAN": [3.263, 5.155], "PBEsol": [3.255, 5.161], "LDA": [3.214, 5.094], "HSE06": [3.274, 5.178]}, "what_explains_them_in_r²SCAN+rVV10": {"c_over_a": 1.576, "mean_u": 0.3896, "least_and_most_buckling_of_a_column_A": [0.24, 0.62], "volume_per_cation_site_A3": 23.53, "density_g_per_cm3": 5.28, "by_element": {"Zn": {"coordination": 3.9, "bond_A": 1.965, "bader_charge_e": 1.28, "born_charge_11_33_e": [2.06, 2.09], "shift_against_O_pm_per_MV_per_cm": 0.39, "shift_against_O_pm_per_percent_of_strain": 1.38}, "Li": {"coordination": 3.7, "bond_A": 1.96, "bader_charge_e": 0.89, "born_charge_11_33_e": [1.04, 1.08], "shift_against_O_pm_per_MV_per_cm": 0.66, "shift_against_O_pm_per_percent_of_strain": -0.56}, "Sc": {"coordination": 4.1, "bond_A": 1.999, "bader_charge_e": 2.03, "born_charge_11_33_e": [3.24, 3.47], "shift_against_O_pm_per_MV_per_cm": 0.61, "shift_against_O_pm_per_percent_of_strain": 2.01}, "O": {"coordination": 4.0, "bond_A": 1.971, "bader_charge_e": -1.31, "born_charge_11_33_e": [-2.07, -2.12]}}, "largest_shear_stress_that_the_held_shape_leaves_GPa": 0.2, "effective_polar_frequency_11_33_per_cm": [407, 337], "ions'_part_of_the_permittivity_33": {"linear": 6.96, "between fields of ±1 MV/cm": 6.96}, "with_the_ions_clamped": {"e33_C_per_m2": -0.6, "C33_GPa": 285}, "ions'_part_of_e33_C_per_m2": {"linear": 2.0, "between strains of ±0.5%": 2.01}}}}, "changes": {"from": "ZnO, stress-free", "the wurtzite phase's static permittivity along c": {"r²SCAN+rVV10": 1.59, "r²SCAN": 1.48, "PBEsol": 1.08, "LDA": 1.2, "HSE06": 1.45, "methods_agree_on_the_sign": "yes"}, "the wurtzite phase's e33, in C/m²": {"r²SCAN+rVV10": 0.07, "r²SCAN": 0.02, "PBEsol": -0.05, "LDA": -0.02, "HSE06": 0.01, "methods_agree_on_the_sign": "no"}, "the wurtzite phase's d33 with its plane clamped, in pm/V": {"r²SCAN+rVV10": 3.12, "r²SCAN": 2.48, "PBEsol": 1.99, "LDA": 2.26, "HSE06": 2.03, "methods_agree_on_the_sign": "yes"}, "the wurtzite phase's thickness coupling kt², in %": {"r²SCAN+rVV10": 2.8, "r²SCAN": 1.8, "PBEsol": 1.2, "LDA": 1.7, "HSE06": 1.3, "methods_agree_on_the_sign": "yes"}, "the wurtzite phase's C33, in GPa": {"r²SCAN+rVV10": -69, "r²SCAN": -65, "PBEsol": -62, "LDA": -72, "HSE06": -60, "methods_agree_on_the_sign": "yes"}}, "r²SCAN+rVV10_structure_of_the_wurtzite_phase": {"cell_A": [[9.763, 0.0, 0.0], [0.0, 11.274, 0.0], [0.0, 0.0, 10.26]], "fractional_positions": {"Zn": "0.9986 0.9993 0.9960; 0.1683 0.2474 0.9981; 0.0036 0.1612 0.2526; 0.1661 0.4088 0.2533; 0.0013 0.9975 0.5021; 0.1691 0.2413 0.5039; 0.0018 0.1650 0.7495; 0.1724 0.4171 0.7517; 0.0044 0.5026 0.9967; 0.1596 0.7577 0.9910; 0.0002 0.6710 0.2601; 0.1670 0.9253 0.2574; 0.9966 0.4989 0.5110; 0.1686 0.7566 0.5074; 0.0025 0.6685 0.7486; 0.1722 0.9178 0.7429; 0.3370 0.0010 0.9934; 0.5023 0.2461 0.9932; 0.3343 0.1644 0.2519; 0.5002 0.4060 0.2510; 0.5005 0.2426 0.5066; 0.3379 0.1657 0.7456; 0.3364 0.4935 0.9946; 0.5014 0.7597 0.9870; 0.4991 0.9299 0.2534; 0.4942 0.7589 0.5099; 0.4973 0.9198 0.7467; 0.8308 0.2391 0.9943; 0.6640 0.1577 0.2462; 0.6639 0.9992 0.4985; 0.8317 0.2451 0.5069; 0.6616 0.1656 0.7532; 0.8318 0.4141 0.7614; 0.6609 0.4975 0.9870; 0.8345 0.7562 0.9940; 0.8332 0.9235 0.2473; 0.6695 0.4971 0.5171; 0.8346 0.7543 0.5095; 0.6621 0.6670 0.7528; 0.8301 0.9203 0.7555", "Li": "0.3342 0.0021 0.5015; 0.4999 0.4149 0.7547; 0.3333 0.6674 0.7498; 0.6656 0.9993 0.9984", "Sc": "0.3265 0.6707 0.2184; 0.3350 0.5015 0.5033; 0.8358 0.4114 0.2422; 0.6681 0.6727 0.2523", "O": "0.0009 0.0001 0.1900; 0.1652 0.2483 0.1920; 0.9984 0.1669 0.4437; 0.1631 0.4160 0.4463; 0.9987 0.9995 0.6932; 0.1664 0.2514 0.6944; 0.0020 0.1670 0.9423; 0.1669 0.4164 0.9458; 0.0041 0.5028 0.1964; 0.1543 0.7580 0.1927; 0.9996 0.6645 0.4496; 0.1661 0.9169 0.4444; 0.9985 0.4976 0.7006; 0.1690 0.7481 0.6963; 0.9985 0.6665 0.9437; 0.1670 0.9199 0.9385; 0.3310 0.0005 0.1875; 0.5017 0.2466 0.1898; 0.3346 0.1710 0.4398; 0.5061 0.4176 0.4435; 0.3336 0.0023 0.6893; 0.5014 0.2526 0.6936; 0.3325 0.1681 0.9407; 0.4988 0.4142 0.9463; 0.3333 0.4937 0.2041; 0.5033 0.7569 0.1947; 0.3330 0.6682 0.4257; 0.5002 0.9161 0.4411; 0.3319 0.5035 0.6904; 0.4978 0.7486 0.6973; 0.3313 0.6664 0.9964; 0.5006 0.9197 0.9385; 0.6672 0.9966 0.1894; 0.8350 0.2442 0.1927; 0.6686 0.1676 0.4389; 0.8332 0.4160 0.4374; 0.6677 0.0008 0.6887; 0.8339 0.2508 0.6966; 0.6664 0.1642 0.9429; 0.8352 0.4148 0.9609; 0.6649 0.5015 0.1954; 0.8367 0.7503 0.1935; 0.6664 0.6646 0.4453; 0.8335 0.9151 0.4402; 0.6709 0.5001 0.7033; 0.8317 0.7501 0.6986; 0.6666 0.6666 0.9525; 0.8336 0.9182 0.9446"}}, "run_times": ["one phase's search with PET-MAD, and its r²SCAN+rVV10 relaxations in our DFT code, 2 runs (96 atoms): 112 to 168 s each on 8 vCPUs (Intel Xeon).", "r²SCAN+rVV10 relaxations and responses to fields and strains, for 1 phase, in our DFT code (96 atoms): 7,785 s on 16 vCPUs (Intel Xeon).", "the phases relaxed again in r²SCAN, in our DFT code, with steps from PET-MAD (96 atoms): 71 s on 8 vCPUs (Intel Xeon).", "r²SCAN relaxations and responses to fields and strains, for 1 phase, in our DFT code (96 atoms): 2,368 s on 16 vCPUs (AMD EPYC).", "the phases relaxed again in PBEsol, in our DFT code, with steps from PET-MAD (96 atoms): 45 s on 8 vCPUs (Intel Xeon).", "PBEsol relaxations and responses to fields and strains, for 1 phase, in our DFT code (96 atoms): 2,569 s on 16 vCPUs (Intel Xeon).", "the phases relaxed again in LDA, in our DFT code, with steps from PET-MAD (96 atoms): 40 s on 8 vCPUs (AMD EPYC).", "LDA relaxations and responses to fields and strains, for 1 phase, in our DFT code (96 atoms): 3,849 s on 16 vCPUs (Intel Xeon).", "HSE06 relaxations and responses to fields and strains, for 1 phase, in our DFT code (96 atoms): 12,093 s on 16 vCPUs (Intel Xeon)."]}